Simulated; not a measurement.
{"formula": "Ca3AlN3", "space_group": "P2_1/c", "property": "point defect", "of": {"defect": "Si on Al's site"}, "method": {"name": "DD-RSH-CAM supercell at one k-point, with the atoms held where r²SCAN left them after a search in PBEsol, and corrected for its size", "program": "VASP 6.6.1, with our DFT code for the band gap and the permittivities, and pydefect 0.10.1 for the correction", "known_error": "Seventeen donors' levels were 0.19 eV from measured ones on average, but the six deeper than 0.1 eV were 0.4 off and the worst 1.7."}, "notes": ["Charges from +1 to −1 were calculated, in a supercell of 112 atoms whose images lie 12.2 Å apart. There, at one mean-value k-point, away from Γ, VASP relaxed eleven defect structures with PBEsol, and then, with r²SCAN, the best at each charge that the defect held. A relaxation stops, often at its first step in the second functional, once it is predicted to gain under 4 meV more in the first or 8 meV in the second, and that gain is counted. One that runs out of steps may have up to 50 meV left. The size correction (after Kumagai and Oba) uses a static permittivity of 15 to 22 by axis.", "Only the nearest neighbours are listed, so longer bonds may be left out.", "The remaining notes are on the crystal's structure and ground state.", "The gap in r²SCAN is typically 20 to 30% too narrow, by our tests."], "caution": "Some of these results are doubtful; see the notes after them.", "values": {"host_band_gap_eV": 4.04, "stable_charges": [1, 0], "further_charges_may_be_stable": true, "transition_levels": [{"charges": "+1/0", "above_valence_band_eV": null, "below_conduction_band_eV": null}]}, "structure": {"cell": {"a": 6.854, "b": 6.099, "c": 9.761, "beta": 93.83}, "sites": [["Ca", "4e", 0.076, 0.1419, 0.1495], ["Ca", "4e", 0.3529, 0.7175, 0.8047], ["Ca", "4e", 0.3729, 0.2069, 0.9238], ["Al", "4e", 0.1601, 0.5904, 0.0601], ["N", "4e", 0.1033, 0.0389, 0.3823], ["N", "4e", 0.2585, 0.6242, 0.5288], ["N", "4e", 0.3397, 0.0685, 0.6762]], "relaxed_in": "r²SCAN", "starting_structure": "a calculated one from the Materials Project"}, "ground_state": {"method": "r²SCAN", "program": "our DFT code", "energy_above_hull_meV_per_atom": 0, "magnetic_order": "none"}, "notes_on_the_results": {"notes": ["VASP then ran DD-RSH-CAM on two of the defect's structures and on the perfect cell, with the atoms held. Those are the states that were stable in r²SCAN or might become so, and the hybrid hasn't tested any other charge. The valence-band top is the perfect cell's highest level, moved by r²SCAN's step from its k-point to the true top, and the gap of 4.0 eV is DD-RSH-CAM's by our DFT code. DD-RSH-CAM's share of exact exchange falls from 100% at short range to 19% at long range, which is the inverse of the crystal's electronic permittivity, and is half way between at 0.4 Å.", "As the Fermi level rises through the gap, the defect's charge goes from +1 to 0. (+1/0) isn't settled: at a charge of 0, the search for a trapped electron found only one that has at most a quarter of its orbital on any one atom, and whose depth this method can't give. It isn't known whether the defect can turn negative.", "Counting from the valence-band top, the study from r²SCAN's energies, in HSE06's gap of 3.6 eV, has (+1/−1) unsettled at 3.60 eV.", "At a charge of +1, it has 4 N at 1.76 to 1.81 Å, where Al had 4 N at 1.88 to 1.95 Å."]}, "run_times": {"this_property": ["Our DFT code, r²SCAN DFPT permittivity and Born charges with their ground state (28 atoms, 24 k-points, further k-points of its own for the field's response): 89 s on 4 vCPUs (Intel Xeon Platinum 8488C).", "Our DFT code, RPA@r²SCAN dielectric matrix at one q-point with its ground state (28 atoms, 2 k-points, 1,698 empty bands, 150 eV screening cutoff): 44 s on 16 vCPUs (AMD EPYC).", "Our DFT code, DD-RSH-CAM single point (28 atoms, 18 k-points): 84 s on 16 vCPUs (AMD EPYC).", "Our DFT code, DD-RSH-CAM's screened stand-in single point with band energies (28 atoms, 18 k-points, bands at 6 k-points): 3.4 min on 16 vCPUs (AMD EPYC).", "Our DFT code, r²SCAN single point (28 atoms, 24 k-points): 16 s on 4 vCPUs (AMD EPYC).", "Our DFT code, HSE06 single point with band energies (28 atoms, 18 k-points, bands at 6 k-points): 2.1 min on 16 vCPUs (AMD EPYC).", "Our DFT code, r²SCAN single point with band energies (28 atoms, 48 k-points, bands at 4 k-points): 11 s on 16 vCPUs (AMD EPYC).", "Our DFT code, r²SCAN DFPT Γ-point phonons, permittivity and Born charges with their ground state (28 atoms, 24 k-points, further k-points of its own for the field's response): 81 s on 16 vCPUs (AMD EPYC).", "pydefect, finite-size charge corrections, 19 runs: 2 to 8 s each on 4 vCPUs, summing to 58 s.", "Its runs, timed or not, include those on the perfect crystal, and the semilocal search for the defect's structures."]}}